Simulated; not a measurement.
{"material": "amorphous Hf₈₀Y₂₀ oxynitride with 47% N", "family": "amorphous high-κ oxides", "design": {"base": "Hf", "second": "Y", "second_percent": 20, "third": null, "third_percent": 0, "fourth": null, "fourth_percent": 0, "nitrogen": 47}, "nominal_atomic_percent": {"Hf": 31.52, "N": 28.48, "O": 32.12, "Y": 7.88}, "method": "One cell of this glass, which learned potentials quenched from the melt and DFT then relaxed. One cell's values scatter about the glass's. Springs kept the hot anions from pairing. So fast a quench leaves more disorder than a real glass has, and the composition may really crystallise or unmix. VASP then calculated the cells in r²SCAN+rVV10 at one k-point, without spin. A cell counts as relaxed if no force is over 0.15 eV/Å. A learned potential proposes how the ions follow a strain or a field, and directions in which it slides are pinned. That can leave one cell's modulus a fifth too high. The moduli are Voigt's averages, an upper bound. Neighbours are counted within 1.32 times the cation's usual distance to its three nearest anions, and their means are over the cations. The mean bond length averages each kind of bond's median. The formation energy is from the elements' crystals and molecules, whose runs had their own cutoff and k-meshes, with no correction. The electrons' responses are plain r²SCAN's. The spectrum is of independent electrons on a finer mesh, with the empty bands raised by HSE06's shift. Tauc's line is fitted where α is 30,000 to 200,000 per cm, and no gap is given where it ends well below the cells' lowest transitions. The index is at 633 nm, from ε∞ in a finite field, with that spectrum's dispersion.", "check_against_measurements": {"summary": "Against measurements on dense films and bulk glasses of oxides and oxynitrides, this method's mean error, and its root-mean-square error in a change, were: density 1% low and 5% (45 cases); Young's modulus 18% low and 21% (29 cases); index 1% high and 3% (34 cases); dielectric constant κ 3% low and 37% (76 cases); Tauc gap 13% low and 23% (31 cases, and 1 with no value). Over amorphous materials of all sorts, they were 1% high and 2% for 50 bond lengths, and 1% high and 13% for 53 coordination numbers. No formation energy or thermal conductivity was compared.", "properties": {"density": {"bar": "met", "least_change_taken_as_resolved": "12%"}, "Young's modulus": {"bar": "missed, with an error in a change of 21% (23% among films), against a bar of 11% and 64% for predicting no change", "least_change_taken_as_resolved": "26%"}, "refractive index": {"bar": "missed, with an error in a change of 4.1% among films, against a bar of 3.5% and 19% for predicting no change", "least_change_taken_as_resolved": "7%"}, "dielectric constant κ": {"bar": "missed, with an error in a change of 37% (45% among films), against a bar of 15% and 90% for predicting no change", "least_change_taken_as_resolved": "57%"}, "Tauc gap": {"bar": "missed, with an error in a change of 23%, against a bar of 9% and 39% for predicting no change", "least_change_taken_as_resolved": "26%"}, "mean bond length": {"bar": "missed, with an error in a change of 2.7% among films, against a bar of 2% and 22% for predicting no change", "least_change_taken_as_resolved": "4%"}, "mean coordination number": {"bar": "missed, with an error in a change of 13% (15% among films), against a bar of 10% and 69% for predicting no change", "least_change_taken_as_resolved": "17%"}}}, "atoms_in_the_cell": {"Hf": 31, "N": 28, "O": 32, "Y": 8}, "density_g_per_cm3": 8.784, "youngs_modulus_gpa": 142.83, "mean_coordination": 5.821, "mean_bond_length_angstrom": 2.177, "formation_energy_ev_per_atom": -2.771, "static_dielectric_constant": 21.65, "refractive_index": 2.388, "tauc_gap_ev": 3.176, "bulk_modulus_gpa": 133.996, "shear_modulus_gpa": 54.006, "electronic_dielectric_constant": 5.346, "hse06_gap_between_levels_at_gamma_ev": 2.996, "failures": [], "structure_from_the_learned_potential": {"cubic_cell_side_angstrom": 11.053, "positions_angstrom": {"Hf": [[8.18, 10.685, 8.824], [4.304, 6.822, 4.987], [5.376, 10.294, 10.148], [5.687, 8.614, 7.4], [2.966, 10.216, 6.835], [8.715, 4.39, 9.918], [2.66, 1.388, 9.645], [0.478, 1.196, 6.334], [6.036, 7.156, 10.499], [8.437, 0.294, 5.914], [6.317, 4.191, 0.851], [5.175, 0.872, 1.827], [5.431, 10.346, 4.787], [0.157, 9.402, 3.835], [0.364, 6.96, 10.946], [7.922, 8.044, 5.225], [9.089, 7.689, 1.689], [8.134, 1.227, 0.451], [10.963, 0.118, 1.232], [5.563, 8.747, 2.053], [10.413, 1.796, 9.253], [5.902, 5.425, 7.356], [2.669, 9.89, 0.734], [8.871, 7.384, 8.753], [0.659, 5.855, 3.45], [8.132, 10.626, 2.935], [0.779, 4.604, 8.944], [10.548, 2.352, 3.565], [6.307, 2.266, 8.55], [8.377, 4.888, 2.996], [0.466, 3.544, 0.951]], "N": [[4.647, 8.581, 0.115], [0.828, 1.835, 2.035], [9.721, 1.785, 5.429], [4.331, 9.868, 8.418], [6.363, 6.826, 6.031], [10.317, 4.207, 2.757], [8.076, 4.999, 0.916], [1.361, 0.031, 10.722], [9.75, 9.511, 2.151], [4.392, 10.297, 2.873], [7.172, 8.805, 9.153], [2.677, 5.674, 4.21], [1.244, 2.881, 10.044], [6.803, 10.608, 1.355], [6.972, 9.613, 6.248], [6.816, 0.733, 9.894], [9.911, 0.023, 7.634], [1.782, 0.542, 7.957], [1.314, 2.342, 4.831], [9.578, 0.077, 10.374], [6.896, 0.742, 4.349], [0.51, 7.641, 4.507], [10.99, 6.96, 1.818], [4.193, 8.676, 5.826], [1.442, 10.132, 2.335], [8.845, 2.82, 8.584], [9.239, 1.147, 2.274], [4.027, 0.466, 0.146]], "O": [[1.772, 4.818, 1.729], [4.753, 7.128, 3.058], [1.758, 8.462, 10.597], [9.375, 7.5, 10.746], [10.882, 7.735, 8.849], [4.979, 6.846, 8.602], [1.228, 10.595, 5.246], [6.604, 2.283, 1.366], [0.356, 3.043, 7.485], [9.618, 2.71, 11.045], [9.247, 9.811, 4.741], [6.065, 4.488, 2.912], [4.342, 2.195, 8.737], [10.631, 5.02, 10.617], [3.973, 0.453, 5.529], [8.044, 3.853, 4.641], [7.045, 7.65, 1.095], [6.562, 3.587, 6.894], [9.159, 7.624, 6.75], [9.845, 5.362, 8.253], [6.661, 3.681, 9.953], [4.301, 2.268, 3.088], [4.99, 5.642, 0.362], [8.531, 6.795, 3.556], [0.024, 5.078, 5.409], [4.281, 5.095, 6.288], [1.9, 5.867, 10.102], [6.834, 8.972, 3.668], [1.812, 5.691, 7.542], [7.418, 5.97, 9.083], [7.2, 0.891, 7.36], [1.77, 8.688, 7.478]], "Y": [[6.091, 2.872, 4.555], [0.478, 9.905, 9.001], [2.495, 0.877, 3.639], [3.771, 5.168, 2.343], [2.102, 4.209, 5.84], [2.862, 7.405, 8.922], [0.282, 7.06, 6.586], [9.352, 3.793, 6.516]]}}, "structure_relaxed_by_dft": {"cubic_cell_side_angstrom": 11.056, "positions_angstrom": {"Hf": [[8.195, 10.644, 8.861], [4.3, 6.831, 4.97], [5.349, 10.312, 10.16], [5.698, 8.599, 7.397], [2.979, 10.229, 6.845], [8.734, 4.383, 9.941], [2.662, 1.379, 9.653], [0.487, 1.225, 6.329], [6.036, 7.138, 10.502], [8.453, 0.278, 5.939], [6.33, 4.198, 0.884], [5.147, 0.886, 1.836], [5.417, 10.347, 4.784], [0.144, 9.429, 3.849], [0.348, 6.953, 10.922], [7.941, 8.071, 5.207], [9.082, 7.721, 1.669], [8.123, 1.298, 0.441], [10.939, 0.133, 1.228], [5.547, 8.75, 2.051], [10.448, 1.751, 9.262], [5.892, 5.423, 7.338], [2.642, 9.885, 0.748], [8.854, 7.338, 8.735], [0.65, 5.888, 3.441], [8.103, 10.653, 2.924], [0.779, 4.603, 8.917], [10.485, 2.4, 3.566], [6.354, 2.242, 8.565], [8.378, 4.923, 2.998], [0.472, 3.561, 0.945]], "N": [[4.638, 8.56, 0.095], [0.789, 1.859, 2.052], [9.726, 1.776, 5.447], [4.352, 9.889, 8.409], [6.374, 6.84, 6.033], [10.322, 4.244, 2.72], [8.092, 5.014, 0.919], [1.351, 0.026, 10.725], [9.73, 9.543, 2.154], [4.358, 10.307, 2.871], [7.173, 8.757, 9.142], [2.664, 5.691, 4.206], [1.239, 2.873, 10.023], [6.763, 10.606, 1.355], [6.982, 9.613, 6.243], [6.833, 0.698, 9.915], [9.923, 0.01, 7.653], [1.77, 0.552, 7.973], [1.294, 2.366, 4.818], [9.565, 0.075, 10.403], [6.89, 0.75, 4.372], [0.521, 7.671, 4.511], [10.98, 6.982, 1.795], [4.203, 8.696, 5.821], [1.411, 10.165, 2.331], [8.916, 2.819, 8.592], [9.212, 1.177, 2.275], [4.009, 0.46, 0.158]], "O": [[1.779, 4.847, 1.719], [4.745, 7.11, 3.047], [1.746, 8.458, 10.602], [9.353, 7.454, 10.732], [10.866, 7.74, 8.851], [4.98, 6.831, 8.583], [1.22, 10.623, 5.242], [6.593, 2.282, 1.437], [0.391, 3.067, 7.452], [9.658, 2.698, 0.008], [9.243, 9.809, 4.735], [6.116, 4.504, 2.936], [4.386, 2.167, 8.775], [10.65, 5.003, 10.613], [3.969, 0.464, 5.528], [8.112, 3.794, 4.605], [7.031, 7.67, 1.09], [6.633, 3.598, 6.926], [9.154, 7.608, 6.742], [9.851, 5.369, 8.267], [6.77, 3.537, 10.062], [4.272, 2.343, 3.058], [5.001, 5.612, 0.353], [8.546, 6.832, 3.542], [0.003, 5.111, 5.391], [4.312, 5.042, 6.212], [1.896, 5.855, 10.088], [6.804, 8.982, 3.672], [1.829, 5.698, 7.533], [7.393, 5.909, 9.09], [7.236, 0.868, 7.401], [1.788, 8.69, 7.492]], "Y": [[6.111, 2.884, 4.569], [0.489, 9.891, 8.993], [2.462, 0.905, 3.617], [3.769, 5.084, 2.386], [2.097, 4.215, 5.831], [2.872, 7.394, 8.947], [0.29, 7.083, 6.592], [9.359, 3.805, 6.517]]}}, "run_times": ["melt and quench on the learned potential PET-MAD-S 1.6 (with VASP's single points, to correct its pressure), 5 runs (99 to 104 atoms): 6,372 to 11,958 s each on 4 vCPUs (AMD EPYC).", "r²SCAN+rVV10 relaxation in VASP, 6 runs (99 to 104 atoms): 289 to 849 s each on 16 vCPUs (AMD EPYC, Intel Xeon).", "r²SCAN response to a field in VASP, 4 runs (99 to 104 atoms): 1,020 to 3,837 s each on 16 vCPUs (AMD EPYC, Intel Xeon).", "r²SCAN+rVV10 force constants in VASP, 4 runs (99 to 104 atoms): 550 to 1,781 s each on 16 vCPUs (AMD EPYC, Intel Xeon).", "r²SCAN+rVV10 elastic constants in VASP, 6 runs (99 to 104 atoms): 913 to 2,178 s each on 16 vCPUs (AMD EPYC, Intel Xeon).", "HSE06 levels in VASP, 4 runs (99 to 104 atoms): 260 to 410 s each on 16 vCPUs (AMD EPYC, Intel Xeon).", "r²SCAN optical spectrum in VASP, 4 runs (99 to 104 atoms): 723 to 1,056 s each on 16 vCPUs (AMD EPYC, Intel Xeon).", "melt and quench on the learned potential PET-MAD-S 1.6 (99 atoms): 3,695 s on 4 vCPUs (Intel Xeon)."]}